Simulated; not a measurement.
{"film": "amorphous In–Ga–Zn oxide (In:Ga:Zn = 1:4:1)", "defect": "a doubly ionised oxygen vacancy", "series": "Oxygen vacancies in whole cells of amorphous In–Ga–Zn oxides, from film to film", "method": "Plane-wave PAW DFT in our DFT code, at the one k-point (¼, ¼, ¼) and at the film's own fixed lattice. r²SCAN found the structures, with the middle of a smooth cutoff at 330 eV in the searches and then at 540 eV. HSE06, DD-PBE0 and HISS are single points at those structures, at 510 eV. DD-PBE0 has 1/ε∞ = 0.294 of exact exchange, by the film's calculated ε∞, and HISS is a double range-separated hybrid. An even number of electrons was relaxed without spin, and then tested for a lower magnetic state in r²SCAN, but not in the hybrids. \"HSE06, relaxed\" has each structure converged again in HSE06. The search alone was at the k-point (½, ½, ½). A site is named by the metals about its O in the perfect film. A vacancy's site is the O's place that is left over when all O are matched to those by the least movement. The vacancy was relaxed at every O, and again with each near O halfway into it. Further starts came from a learned potential, which relaxed nine hard shakes at every O, and annealed the 16 lowest sites for 16 ps at up to 900 K. The neutral vacancy was relaxed at every O and about the lowest ionised forms, with metals drawn together, but had no anneal of its own, which may raise the level. A neutral form counts only if it keeps its electrons, though one that gives them to the conduction band may lie lower. A minimum or a hop wasn't kept if its atoms that move over 0.5 Å (16 or more, for a neutral form) form a chain across the cell, and so join their own images. A glass can relax for good when it's disturbed. So at low or limiting minima the defect was undone and the film relaxed, and any gain of over 0.05 eV was added back there, and at each minimum that is nearer to that film than to the first. That test can miss a gain, so a low site may still owe some of its depth to one. It can also find a gain that a form hadn't taken, which puts that form too high. A vacancy's O was put back in its own place and in other holes, 24 of them for the lowest sites. A minimum's chain across the cell was counted from the first film. But once the search had ended, up to two refused minima of charge +2 were tested further, if they lay over 0.05 eV under the lowest and had no chain as counted from a film that had relaxed for good. Each was kept if it stayed that low after more tests for a gain, and also after allowing for its change against plain vacancies in a cell four times as large. A gain that those tests found was also added back at any kept minimum that is nearer to its film than to every earlier one. The table's energies are r²SCAN single points at 540 eV on the search's structures. An O's lowest minimum may also be one that the search for hops came upon, and the low sites were searched hardest. The cell's lowest were relaxed again at 540 eV. A linear fit of ours, of the hybrids' energies to interatomic distances, then picked any further minima of charge +2 that a hybrid might put under the lowest, and up to three of those were converged too. One was passed over if it lay in another relaxed film, or if its own or a neighbour's undoing showed a gain in r²SCAN, or by that fit one of over half its depth in a hybrid. No value is the fit's. A formation energy has the Fermi level at the same method's conduction edge, with the atoms at rest, counts O from ½O₂ and H from ½H₂, and has Kumagai and Oba's correction for a charge's images, as the mean over the cell's converged structures at that charge. The level is the Fermi level at which the lowest forms that were found at the two charges tie, wherever they lie in the cell. It's counted from that edge, so one in the gap is negative. Lengths, charges and harmonic wavenumbers are r²SCAN's. In, Ga and Zn count as bonded to O within 2.65, 2.35 and 2.5 Å, and to H within 2.45, 2.2 and 2.25. A bond to O is broken or made if it passes that by 0.15 Å on both sides.", "film's_making": "The film is modelled by 8 cubic, periodic and stoichiometric cells of 174 atoms, with no surface and no hydrogen of their own. A learned potential cooled each from a melt, at 10 K/ps from 1,900 to 700 K, at no pressure. r²SCAN relaxed the cells to zero pressure, though a cube keeps a shear stress of about 1 GPa, and aged them: it put a vacancy (neutral, and +2) or a proton at each O, or a hydride beside each metal atom, relaxed, undid that and relaxed again, and kept any form that was over 0.04 eV lower with no O–O or metal–metal bond. A wider search can still find lower ones. A sputtered or ALD film isn't made so, and its structure may differ.", "known_errors": "In six cells of different compositions, r²SCAN's search for the ionised vacancy went on with more starts at every O, about 65% more hops and a longer anneal at 1,000 K, which lowered the lowest site in two, by 0.05 and 0.15 eV (2 and 10% of the long-range barrier). None of those cells was of lowered density. A minimum that is nearer to several relaxed films than to the first takes the greatest of their gains, which may be too much. At the search's own sites every method takes r²SCAN's gain, which the lowest has in about a third of the cells. Some of a site's depth in a hybrid may be a gain of the film's that r²SCAN lacks. The remaining tests were of defects at single sites in such films. Forms in five compositions were relaxed again in cells eight times as large, in r²SCAN at the lower cutoff and with no new search. Some bare vacancies then gave their electrons to the band, and fell by 0.4 to 1.5 eV (30% of r²SCAN's gap or more), so the small cell can hold forms that a film wouldn't. They were all three neutral ones whose filled level lay within 0.3 eV of the conduction edge, three of 13 from there to 0.7, and seven of nine at +1 within 0.6, but none of 13 deeper forms. With electrons kept at the defect, 39 levels moved by 0.05 eV (root mean square; 4% of that gap), and 81 formation energies by 0.06, but 20 others, in which more than five atoms move over 0.5 Å, by 0.18 (15%). At the same structures, 16 r²SCAN levels differed in VASP by 0.04 eV, and 40 formation energies by 0.07 (root mean squares; 3 and 5% of the gap). From each method's conduction edge, 29 levels lay on average 0.57 eV higher in r²SCAN than in the RPA with G₀W₀'s edge, and 0.40 higher in HSE06 (19 and 14% of G₀W₀'s gap). DD-PBE0's and HISS's differed from the RPA's by 2 and 5% of it (root mean squares), though their gaps are 17% wider.", "lab_check": "We found no measured thermodynamic level or formation energy of this defect in an amorphous film, so those and their trends with composition are unchecked. In crystalline ZnO, each method makes the vacancy deep, with no stable +1 charge, as is observed. Its filled level's depth there was 32% (1.0 eV) less than its absorption peak's energy in HSE06, which misses our bar of 0.8 eV, and 9 to 11% less in DD-PBE0 and HISS. With no bar set, 53 neutral vacancies' filled levels in amorphous InGaZnO₄ were compared with the mean optical depths of states in two sorts of transistor, which were put down to vacancies only by comparison with DFT. On average HSE06's were 17 and 31% too shallow, DD-PBE0's 36 and 13% too deep, and HISS's within 15%. HSE06's gap of amorphous InGaZnO₄ is 21% under measured ones, and DD-PBE0's and HISS's are 8 to 9% over.", "cell": {"name": "cell 7", "atoms": "In12 Ga48 Zn12 O102", "side_Å": 12.89, "film's_density_g/cm³": 5.53, "defects_per_cm³": "5e+20"}, "table_in_r²SCAN": {"columns": "the O that was taken out and its metals; after a plain relaxation, the O whose place is vacant, the furthest move of an atom in Å and the energy; and the energy of the lowest minimum that was found with the first O's place vacant. Energies are in eV, over the table's lowest.", "rows": ["72 InGaZn 72 1.1 1.01 0.00", "73 InGa2Zn 73 1.4 2.60 2.60", "74 Ga2Zn 155 1.6 1.46 none", "75 Ga3 75 1.1 1.67 1.67", "76 InGa2 76 1.1 2.21 2.18", "77 Ga4 77 0.9 2.21 2.21", "78 InGa2 78 1.2 0.87 0.62", "79 Ga2Zn 79 0.9 2.35 2.35", "80 In2GaZn 80 1.0 1.81 1.80", "81 Ga2Zn 81 1.2 1.75 1.55", "82 Ga3 82 1.0 1.40 0.88", "83 InGa2 83 1.0 1.25 1.25", "84 InGa2 121 2.0 0.48 1.24", "85 InGaZn 85 0.7 1.76 0.22", "86 Ga3Zn 86 0.8 1.98 1.88", "87 InGa2 87 0.8 2.83 2.83", "88 In2Ga 88 0.9 1.74 1.23", "89 Ga2 89 0.6 1.71 1.65", "90 InGaZn 90 0.6 2.30 1.96", "91 In2Ga2 91 0.6 1.84 1.70", "92 InGaZn2 92 1.4 1.06 1.06", "93 Ga3 93 1.1 1.90 1.90", "94 InGaZn 94 1.6 1.72 1.47", "95 Ga2Zn 95 0.6 3.16 2.14", "96 Ga2Zn 96 1.2 1.77 1.30", "97 InGa2Zn 97 0.5 2.43 2.06", "98 InGaZn 98 0.9 1.47 1.47", "99 Ga3 99 0.9 1.84 1.84", "100 InGa2 100 1.0 0.64 0.48", "101 Ga2Zn 85 2.0 1.57 1.76", "102 Ga3Zn 102 1.1 1.67 1.47", "103 In2GaZn 103 0.5 1.39 1.01", "104 InGa2 104 0.7 1.97 1.97", "105 InGa2 105 1.4 1.38 1.38", "106 In3Ga 106 0.4 1.77 1.63", "107 InGaZn 107 1.2 3.13 3.13", "108 GaZn2 108 1.5 1.19 0.61", "109 InGa2Zn 109 1.0 0.81 0.81", "110 InGa2 110 1.6 0.90 0.82", "111 InGa2 111 1.1 2.29 2.29", "112 Ga3 112 0.4 1.98 1.78", "113 Ga3 113 1.1 2.12 2.12", "114 Ga2 121 2.9 0.16 1.80", "115 In2Ga2 103 2.1 1.06 1.83", "116 Ga2Zn 116 0.7 2.96 2.70", "117 InGa2 117 0.8 2.04 2.04", "118 Ga3 118 0.7 3.45 3.45", "119 Ga3 119 1.5 1.49 1.33", "120 InGa2 120 1.0 2.88 2.84", "121 Ga2Zn 121 1.5 0.17 0.13", "122 InGa2 122 1.4 1.42 1.39", "123 In2Ga2 123 1.2 1.63 1.37", "124 Ga2Zn2 149 1.8 0.73 0.80", "125 Ga3 125 1.2 2.68 2.42", "126 Ga2Zn 126 1.0 1.53 1.53", "127 Ga3 127 0.9 3.70 3.70", "128 Ga3 128 0.9 2.58 2.58", "129 InGa2Zn 129 1.0 2.93 2.93", "130 In2Ga 130 1.2 2.62 1.77", "131 Ga3 150 2.6 0.45 none", "132 InGa3 132 1.0 2.09 1.85", "133 Ga2 133 1.4 1.69 1.69", "134 Ga3 134 1.4 2.56 2.56", "135 Ga3 135 0.8 1.14 0.99", "136 Ga3Zn 136 1.3 1.05 0.75", "137 In2Ga 109 2.5 1.21 none", "138 Ga3 138 0.8 1.06 1.06", "139 In2Ga2 139 1.0 1.86 1.86", "140 Ga3 140 1.2 1.42 1.31", "141 Ga2Zn2 141 1.4 0.79 0.79", "142 In2GaZn 142 1.1 1.30 1.19", "143 InGaZn 143 0.8 2.25 1.63", "144 Ga3 144 1.0 1.33 1.07", "145 InGa2 145 0.9 1.14 0.56", "146 InGa2Zn 144 2.0 1.59 1.62", "147 In2GaZn 147 0.5 1.85 1.85", "148 In2GaZn 148 1.2 2.20 2.13", "149 Ga2Zn2 149 1.0 0.73 0.37", "150 Ga3Zn 150 1.1 0.45 0.31", "151 Ga2Zn 151 0.8 2.66 2.57", "152 InGa3 152 1.1 0.67 0.28", "153 Ga3 153 1.1 2.25 1.32", "154 InGa2 154 0.9 2.63 2.63", "155 Ga3Zn 155 0.4 2.10 1.46", "156 Ga3 156 1.0 1.70 1.70", "157 InGa2Zn 157 1.1 1.08 0.56", "158 InGaZn 158 1.5 1.03 1.01", "159 Ga3 159 1.5 2.04 2.04", "160 Ga2Zn 160 1.2 0.76 0.43", "161 InGaZn2 161 1.2 1.31 0.95", "162 Ga2Zn 162 1.3 1.77 1.18", "163 InGa2 163 1.0 1.65 1.31", "164 Ga3 164 1.4 2.73 2.05", "165 InGa2 165 1.3 1.52 1.17", "166 In2GaZn 152 2.5 0.67 2.51", "167 Ga3 167 1.1 2.57 2.57", "168 Ga2Zn 168 1.4 1.32 0.66", "169 InGaZn 169 0.8 1.55 1.52", "170 Ga2Zn 170 0.7 3.31 3.11", "171 InGaZn 171 0.5 2.87 1.65", "172 Ga4 172 0.4 1.06 1.06", "173 Ga4 173 1.2 1.31 1.31"], "after_a_plain_relaxation": {"mean_eV": 1.73, "standard_deviation_eV": 0.75, "mean_by_metals_eV": {"Ga2Zn2": "0.75 at 3 sites", "Ga2": "1.19 at 3 sites", "Ga3Zn": "1.45 at 5 sites", "Ga4": "1.53 at 3 sites", "In2GaZn": "1.54 at 6 sites", "In2Ga2": "1.60 at 4 sites", "InGa2": "1.65 at 17 sites", "In2Ga": "1.86 at 3 sites", "Ga2Zn": "1.90 at 14 sites", "InGa2Zn": "1.91 at 6 sites", "InGaZn": "1.91 at 10 sites", "Ga3": "2.00 at 22 sites"}}}, "cell's_gap_eV": {"r²SCAN": 1.79, "HSE06": 2.99, "DD-PBE0": 4.14, "HISS": 3.94, "HSE06, relaxed": 3.04}, "lowest_at_charge_+2": [{"site": "O 72 (InGaZn)", "its_metals_in_the_perfect_film_(and_how_many_O_each_has)": "Ga at 1.83 Å (4 O), Zn at 2.04 Å (5 O), In at 2.06 Å (5 O)", "film's_change": {"furthest_move": "Zn by 1.95 Å", "move_over_0.5_Å": "2 Zn, 3 Ga, 7 O and 1 In", "bonds_broken": "1 In–O, 3 Ga–O and 3 Zn–O", "bonds_made": "2 In–O, 4 Ga–O and 5 Zn–O"}, "atoms_within_3.5_Å_xyz": "In -0.96 1.11 -0.39; O -1.71 -0.77 -0.92; O 1.01 2.01 0.21; Zn 1.98 0.52 1.05; O -1.48 0.81 1.74; Ga -0.60 -1.83 -1.89; O 2.73 -0.45 -0.49; O -0.15 1.96 -2.09; O 1.32 -0.54 2.58; O 0.23 -2.94 -0.65; O -1.53 -2.05 1.92; In -0.66 -0.59 3.16", "formation_energy_eV": {"r²SCAN": 2.69, "HSE06": 2.96, "DD-PBE0": 3.97, "HISS": 4.0, "HSE06, relaxed": 3.01}}, {"site": "O 72 (InGaZn)", "its_metals_in_the_perfect_film_(and_how_many_O_each_has)": "Ga at 1.83 Å (4 O), Zn at 2.04 Å (5 O), In at 2.06 Å (5 O)", "film's_change": {"furthest_move": "Zn by 1.92 Å", "move_over_0.5_Å": "2 Zn, 4 Ga, 1 In and 5 O", "bonds_broken": "1 In–O, 3 Ga–O and 2 Zn–O", "bonds_made": "1 In–O, 5 Ga–O and 5 Zn–O"}, "atoms_within_3.5_Å_xyz": "In -0.99 1.16 -0.98; O -1.67 -0.77 -0.91; O 0.79 1.95 0.05; Zn 1.87 0.55 0.97; Ga -0.58 -1.89 -1.88; O 2.68 -0.45 -0.53; O 1.29 -0.53 2.53; O 0.25 -2.96 -0.62; O -1.54 -1.96 1.90; O -0.06 2.09 -2.49; In -0.65 -0.60 3.27; O -1.88 0.98 2.69; O -2.85 1.99 -0.32", "formation_energy_eV": {"r²SCAN": 2.8, "HSE06": 3.06, "DD-PBE0": 4.07, "HISS": 4.12, "HSE06, relaxed": 3.08}}, {"site": "O 121 (Ga2Zn)", "its_metals_in_the_perfect_film_(and_how_many_O_each_has)": "Zn at 1.90 Å (4 O), Ga at 1.90 Å (5 O), Ga at 2.07 Å (5 O)", "film's_change": {"furthest_move": "Zn by 1.78 Å", "move_over_0.5_Å": "1 Zn, 2 Ga, 1 O and 1 In", "bonds_broken": "1 In–O, 2 Ga–O and 2 Zn–O", "bonds_made": "1 In–O, 2 Ga–O and 3 Zn–O"}, "atoms_within_3.5_Å_xyz": "Ga -1.85 -1.42 -0.20; Ga -1.29 1.44 -1.34; Ga 1.45 -1.90 -0.18; O -1.77 -0.30 -1.66; O -0.28 -2.45 -0.17; O 0.91 2.16 0.87; O -1.78 1.77 0.50; O 2.28 -0.87 1.28; O -2.30 -0.72 1.45; O 2.08 -0.97 -1.64; O 0.20 2.17 -2.00; Ga 1.46 2.60 -0.85; Zn 2.50 1.29 1.50; Ga -0.63 3.04 1.38", "formation_energy_eV": {"r²SCAN": 2.82, "HSE06": 3.02, "DD-PBE0": 4.0, "HISS": 3.95, "HSE06, relaxed": 3.06}}], "lowest_at_charge_0,_from_222_starts": [{"site": "O 99 (Ga3)", "trapped_electrons": "weren't traced to particular atoms", "film's_change": {"furthest_move": "O by 1.13 Å", "move_over_0.5_Å": "2 O, 1 Zn and 1 Ga", "bonds_broken": "2 In–O and 1 Zn–O", "bonds_made": "1 Zn–O"}, "atoms_within_3.5_Å_xyz": "Ga 1.23 0.15 -0.28; Ga -0.66 -1.47 0.03; O 0.51 1.94 -0.07; Ga -0.57 1.81 1.39; O -2.07 0.72 1.05; O 0.48 0.85 2.53; O -2.17 -1.28 -1.07; O 2.78 0.18 0.75; O 1.87 0.86 -2.04; Ga -2.95 0.32 -0.64; O -1.62 -1.94 1.69; Zn 0.44 2.51 -1.90; O -0.08 -3.18 -0.48", "formation_energy_eV": {"r²SCAN": 2.99, "HSE06": 2.85, "DD-PBE0": 2.95, "HISS": 3.27, "HSE06, relaxed": 2.84}}, {"site": "O 99 (Ga3)", "trapped_electrons": {"of_the_highest_filled_level": "Ga with 3 O has 11% (and gains 0.63 e), Ga with 3 O has 10% (and gains 0.58 e), Zn with 5 O has 5% (and gains -0.01 e)", "closest_of_those_metals": "Ga–Ga at 2.52 Å, against 3.43 in the perfect film"}, "film's_change": {"furthest_move": "Zn by 0.96 Å", "move_over_0.5_Å": "1 Zn, 2 O and 1 Ga", "bonds_broken": "2 In–O and 1 Zn–O", "bonds_made": "1 Zn–O"}, "atoms_within_3.5_Å_xyz": "Ga 1.22 0.17 -0.27; Ga -0.68 -1.45 0.04; O 0.49 1.96 -0.06; Ga -0.61 1.79 1.39; O -2.10 0.70 1.06; O 0.47 0.87 2.54; O -2.18 -1.28 -1.07; O 2.77 0.20 0.77; O 1.86 0.87 -2.03; O -1.63 -1.95 1.69; Ga -2.98 0.32 -0.63; Zn 0.45 2.54 -1.89; O -0.08 -3.16 -0.48", "formation_energy_eV": {"r²SCAN": 2.99, "HSE06": 2.83, "DD-PBE0": 2.92, "HISS": 3.2, "HSE06, relaxed": 2.82}}], "level_(+2/0)_from_the_conduction_edge_eV": {"r²SCAN": 0.15, "HSE06": -0.06, "DD-PBE0": -0.52, "HISS": -0.38, "HSE06, relaxed": -0.09}, "methods_agree_on_its_sign": false, "notes": ["The defect was undone at 39 minima of charge +2, and gains of up to 0.77 eV were added back at 21 of all 656."], "run_times": ["rough r²SCAN relaxations of a search, in our DFT code, 27 runs (173 atoms): 248 to 790 s each on 8 vCPUs (AMD EPYC, Intel Xeon).", "rough r²SCAN relaxations of a search, in our DFT code, 104 runs (173 to 174 atoms): 8 to 71 s each on one H200.", "relaxations with a learned potential, and not DFT, 2 runs (173 atoms): 99 to 123 s each on one shared H100.", "anneals by molecular dynamics, and relaxations with a learned potential, and not DFT, 2 runs (173 atoms): 291 to 302 s each on one shared H100.", "r²SCAN single points at the search's sites, with the search for lower states, in our DFT code, 7 runs (173 atoms): 66 to 105 s each on one H200.", "r²SCAN relaxation and single point, in our DFT code, 10 runs (173 to 174 atoms): 11 to 17 s each on one H200.", "single points in HSE06, DD-PBE0, HISS, with the search for lower states, in our DFT code, 14 runs (173 to 174 atoms): 36 to 46 s each on one H200.", "HSE06 relaxation and single point, in our DFT code, 10 runs (173 to 174 atoms): 19 to 27 s each on one H200.", "single points in r²SCAN, HSE06, DD-PBE0, HISS, with the search for lower states, in our DFT code (174 atoms): 114 s on one H200.", "single points in HSE06, with the search for lower states, in our DFT code (174 atoms): 35 s on one H200.", "the whole cell's rough r²SCAN force constants, by finite differences, in our DFT code, 11 runs (173 atoms): 113 to 128 s each on one H200.", "r²SCAN saddle search and single point, in our DFT code, 4 runs (173 atoms): 12 to 15 s each on one H200.", "HSE06 saddle search and single point, in our DFT code, 4 runs (173 atoms): 26 to 27 s each on one H200.", "the molecule O₂ in each method, in our DFT code (2 atoms): 68 s on one H200."]}